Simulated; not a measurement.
{"formula": "YAuOSe", "space_group": "P2_1", "property": "refractive index and optical absorption", "method": {"name": "r²SCAN by independent particles, moved to HSE06's gap, without excitons, local fields, phonons or spin–orbit coupling", "program": "dft", "known_error": "In our tests on 54 crystals with direct gaps over 1.2 eV, it missed the refractive index measured below the gap by 3% on average, while Abbe numbers were about a quarter too high, and absorption near the edge was often only half the measured."}, "notes": ["If p, d or f levels of Au form a band edge, spin–orbit coupling mixes them, which can brighten a weak or forbidden transition, though not one that parity forbids, and can shrink the spread between polarisations.", "The onsets share the error of HSE06's gap. In our tests on 150 semiconductors to which it gave 1 to 4 eV, HSE06 missed the measured gap by 0.3 eV on average, and was up to about 1 eV too narrow in ionic ones.", "Coordinates of k are in the reciprocal axes of the conventional cell.", "The remaining notes are on the crystal's structure and ground state.", "In our tests on compounds of Rh, Ir, Pd, Pt or Au with oxygen or a halogen, the gap in r²SCAN was typically 30 to 50% narrower than HSE06's, which may itself be too wide.", "With spin–orbit coupling a gap in r²SCAN is usually too narrow, so it needn't be nearer the real one than the gap without."], "caution": "Some of these results are doubtful; see the notes after them.", "values": {"refractive_index_at_long_wavelengths": 2.44, "electronic_permittivity": 5.93, "refractive_index_at_589_nm": 2.61, "refractive_index_at_589_nm_by_polarisation": {"perpendicular to the ab plane": 2.56, "along b": 2.63, "along a": 2.63}, "birefringence_at_long_wavelengths": 0.011, "birefringence_at_589_nm": 0.072, "abbe_number": 9.7, "onset_of_direct_absorption_at_1_per_μm_eV": 2.98, "onset_above_band_gap_eV": 0.29, "onset_of_direct_absorption_at_10_per_μm_eV": 3.3, "direct_absorption_at_589_nm_per_μm": 0, "efficiency_of_an_ideal_solar_cell_0.5_μm_thick_by_direct_absorption_percent": 5.0}, "structure": {"cell": {"a": 5.708, "b": 5.704, "c": 11.06, "beta": 95.07}, "sites": [["Y", "2a", 0.0143, -0.0029, 0.0936], ["Y", "2a", 0.4845, 0, 0.9063], ["Au", "2a", 0.007, 0.0523, 0.7247], ["Au", "2a", 0.3221, 0.308, 0.5083], ["O", "2a", 0.2498, 0.2464, 0.004], ["O", "2a", 0.2503, 0.747, 0.9993], ["Se", "2a", 0.2959, 0.2563, 0.2912], ["Se", "2a", 0.3122, 0.351, 0.7252]], "relaxed_in": "r²SCAN", "starting_structure": "a calculated one from the Open Quantum Materials Database"}, "ground_state": {"method": "r²SCAN", "program": "dft", "energy_above_hull_meV_per_atom": 86, "magnetic_order": "none"}, "notes_on_the_results": {"notes": ["Every transition is moved up by 0.52 eV, which makes the least direct gap 2.76 eV, as in HSE06. The band gap in HSE06 is 2.69 eV, and without phonons nothing is absorbed between the two.", "The transition across r²SCAN's least direct gap, at the zone-boundary point k = (0.5, 0.5, 0), is weak: its Kane energy 2|p|²/m is 0.08 eV, as a mean over polarisations. Several states lie at each end, and the Kane energy is summed over those at one end. The first transition at that point whose mean Kane energy is 1 eV or more lies 0.73 eV higher.", "Some polarisation reaches 1 per μm at 2.91 eV, and at 3.57 eV all of them do, a spread of 0.66 eV. The first polarisation lies at 7° from a and the last along c, 78° apart.", "Up to 10 eV, the mean ε₂, smoothed by 0.1 eV, has peaks of 5.7 at 3.7 eV, 8.1 at 4.9 eV and 6.0 at 6.9 eV.", "Sunlight (AM1.5G) offers 4.1 mA/cm² above the band gap of 2.69 eV, of which a film 500 nm thick on a mirror, with no reflection at its front, absorbs 2.3 by direct transitions. With only the radiative loss of a perfect absorber with that gap, a film's efficiency would be 5.0%.", "Spin–orbit coupling, which is left out, narrows the least direct gap by 0.08 eV, and may move the onsets by as much. The Abbe number would be lower, with the edge so near to blue light."]}, "run_times": {"this_property": ["HSE06 single point with band energies (16 atoms, 24 k-points, bands at 3 k-points): 38 s on 16 vCPUs (AMD EPYC).", "r²SCAN single point with independent-particle optics (16 atoms, 48 k-points, 24-point k-mesh for the optics, 192 bands, k·p interpolation between the k-points): 2.1 min on 4 vCPUs (Intel Xeon).", "r²SCAN single point with independent-particle optics (16 atoms, 48 k-points, 1 k-point for the optics, 47 empty bands): 72 s on 4 vCPUs (Intel Xeon).", "Together these used 23 vCPU-minutes."]}}